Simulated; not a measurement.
{"series": "The ions of NiH₂₋ₙ(iPr-amd)ₙ, in the gas", "what_changes": "the number of H ligands that iPr-amd replaces, n", "about": "These values are gathered from the members' own records, and the series may have further members that aren't given here. A pair of members is compared in the methods that have both. The methods disagree on it if two put it in opposite orders, each by more than any stated margin, and it's otherwise too close to tell if one is within that margin. Signs are counted likewise. A percentage is null where the mean size is within the margin. Agreement between methods doesn't show that they're right.", "quantities": [{"quantity": "the vertical ionisation energy, in eV", "methods_and_checks": ["Single points in PySCF, in a triple-zeta basis with diffuse functions (quadruple zeta for CCSD(T)), on ωB97X-D3(BJ) structures, with a shared spin–orbit shift and, unless the value is vertical, zero-point energy. A member may never have been made. The check that follows covers only the members that are marked as within it. On 24 measured vertical ionisation energies of transition metals' compounds (d⁰ and d¹⁰ halides and oxides, metallocenes and two carbonyls), ωB97M-V is off by a mean of 0.22 eV (2.3%), which passes the limit of 5% that was set beforehand, as do its trends."], "members": [{"member": "NiH2", "note": "The methods disagree on the spin of NiH2: the singlet is lower in B2GP-PLYP-D3(BJ), by up to 0.54 eV. The relaxed NiH2 is taken as the triplet in every method. In ωB97M-V, NiH2⁺ at the neutral's structure is a mixture of spins (⟨S²⟩ is 1.18, against 0.75 for a pure doublet), and no energy is corrected for that.", "ωB97M-V": 9.94, "PBE0-D3(BJ)": 9.8, "r²SCAN-D4": 9.8, "B2GP-PLYP-D3(BJ)": 9.84, "CCSD(T)": 9.74}, {"member": "NiH(iPr-amd)", "note": "In ωB97M-V, NiH(iPr-amd)⁺ at the neutral's structure is a mixture of spins (⟨S²⟩ is 1.73, against 0.75 for a pure doublet), and no energy is corrected for that.", "ωB97M-V": 7.53, "PBE0-D3(BJ)": 7.38, "r²SCAN-D4": 7.35, "B2GP-PLYP-D3(BJ)": 7.61}], "agreement": {"margin": 0.05, "all methods": {"on_each_member's_sign": {"agree": 2, "disagree": 0}, "on_each_pair's_order": {"agree": 1, "disagree": 0}}, "PBE0-D3(BJ) against ωB97M-V": {"on_each_member's_sign": {"agree": 2, "disagree": 0}, "on_each_pair's_order": {"agree": 1, "disagree": 0}, "mean_difference": -0.145, "mean_absolute_difference_as_percent_of_the_mean_size": 1.7, "mean_absolute_difference_in_changes_between_members_as_percent_of_their_mean_size": 0.4}, "r²SCAN-D4 against ωB97M-V": {"on_each_member's_sign": {"agree": 2, "disagree": 0}, "on_each_pair's_order": {"agree": 1, "disagree": 0}, "mean_difference": -0.16, "mean_absolute_difference_as_percent_of_the_mean_size": 1.8, "mean_absolute_difference_in_changes_between_members_as_percent_of_their_mean_size": 1.7}, "B2GP-PLYP-D3(BJ) against ωB97M-V": {"on_each_member's_sign": {"agree": 2, "disagree": 0}, "on_each_pair's_order": {"agree": 1, "disagree": 0}, "mean_difference": -0.01, "mean_absolute_difference_as_percent_of_the_mean_size": 1.0, "mean_absolute_difference_in_changes_between_members_as_percent_of_their_mean_size": 7.5}}}, {"quantity": "the adiabatic ionisation energy, in eV", "methods_and_checks": ["Single points in PySCF, in a triple-zeta basis with diffuse functions (quadruple zeta for CCSD(T)), on ωB97X-D3(BJ) structures, with a shared spin–orbit shift and, unless the value is vertical, zero-point energy. A member may never have been made. Each ion has the lowest form that any start reached. Other isomers weren't searched for, and may lie lower. The check that follows covers only the members that are marked as within it. On 23 measured adiabatic ionisation energies of transition metals' compounds (small oxides, carbonyls, Cp compounds and three monofluorides), ωB97M-V is off by a mean of 0.22 eV (2.9%), which passes the limit of 5% that was set beforehand, as do its trends."], "members": [{"member": "NiH2", "note": "NiH2⁺ has 1 new H–H contact at a bonding distance (0.78 Å). So this value isn't comparable with an intact ion's. The methods disagree on the spin of NiH2: the singlet is lower in B2GP-PLYP-D3(BJ), by up to 0.54 eV. The relaxed NiH2 is taken as the triplet in every method.", "ωB97M-V": 7.26, "PBE0-D3(BJ)": 7.37, "r²SCAN-D4": 7.93, "B2GP-PLYP-D3(BJ)": 6.69, "CCSD(T)": 7.19}, {"member": "NiH(iPr-amd)", "note": "The methods disagree on the spin of NiH(iPr-amd)⁺: the doublet is lower in r²SCAN-D4, by up to 0.05 eV. The relaxed NiH(iPr-amd)⁺ is taken as the quartet in every method.", "ωB97M-V": 7.24, "PBE0-D3(BJ)": 7.07, "r²SCAN-D4": 6.98, "B2GP-PLYP-D3(BJ)": 7.33}], "agreement": {"margin": 0.05, "all methods": {"on_each_member's_sign": {"agree": 2, "disagree": 0}, "on_each_pair's_order": {"agree": 0, "disagree": 1}}, "PBE0-D3(BJ) against ωB97M-V": {"on_each_member's_sign": {"agree": 2, "disagree": 0}, "on_each_pair's_order": {"agree": 0, "disagree": 0, "too_close_to_tell": 1}, "mean_difference": -0.03, "mean_absolute_difference_as_percent_of_the_mean_size": 1.9, "mean_absolute_difference_in_changes_between_members_as_percent_of_their_mean_size": null}, "r²SCAN-D4 against ωB97M-V": {"on_each_member's_sign": {"agree": 2, "disagree": 0}, "on_each_pair's_order": {"agree": 0, "disagree": 0, "too_close_to_tell": 1}, "mean_difference": 0.205, "mean_absolute_difference_as_percent_of_the_mean_size": 6.4, "mean_absolute_difference_in_changes_between_members_as_percent_of_their_mean_size": null}, "B2GP-PLYP-D3(BJ) against ωB97M-V": {"on_each_member's_sign": {"agree": 2, "disagree": 0}, "on_each_pair's_order": {"agree": 0, "disagree": 0, "too_close_to_tell": 1}, "mean_difference": -0.24, "mean_absolute_difference_as_percent_of_the_mean_size": 4.6, "mean_absolute_difference_in_changes_between_members_as_percent_of_their_mean_size": null}}}, {"quantity": "the adiabatic electron affinity, in eV", "methods_and_checks": ["Single points in PySCF, in a triple-zeta basis with diffuse functions (quadruple zeta for CCSD(T)), on ωB97X-D3(BJ) structures, with a shared spin–orbit shift and, unless the value is vertical, zero-point energy. A member may never have been made. Each ion has the lowest form that any start reached. Other isomers weren't searched for, and may lie lower. The check that follows covers only the members that are marked as within it. On 36 measured adiabatic electron affinities of transition metals' compounds (mostly oxides and carbonyls, with only two halides), ωB97M-V is off by a mean of 0.20 eV (9.8%), which passes the limit of 12% that was set beforehand, as do its trends."], "members": [{"member": "NiH2", "note": "The methods disagree on the spin of NiH2: the singlet is lower in B2GP-PLYP-D3(BJ), by up to 0.54 eV. The relaxed NiH2 is taken as the triplet in every method. In B2GP-PLYP-D3(BJ) the adiabatic affinity is above the vertical detachment energy, by up to 0.15 eV in electronic energy, which a method's own lowest structures and states couldn't give. These are single points on ωB97X-D3(BJ)'s, so at least one of the two values is poor there.", "ωB97M-V": 1.81, "PBE0-D3(BJ)": 1.7, "r²SCAN-D4": 1.66, "B2GP-PLYP-D3(BJ)": 2.33, "CCSD(T)": 1.87}, {"member": "NiH(iPr-amd)", "ωB97M-V": 1.1, "PBE0-D3(BJ)": 1.01, "r²SCAN-D4": 0.97, "B2GP-PLYP-D3(BJ)": 1.59}], "agreement": {"margin": 0.05, "all methods": {"on_each_member's_sign": {"agree": 2, "disagree": 0}, "on_each_pair's_order": {"agree": 1, "disagree": 0}}, "PBE0-D3(BJ) against ωB97M-V": {"on_each_member's_sign": {"agree": 2, "disagree": 0}, "on_each_pair's_order": {"agree": 1, "disagree": 0}, "mean_difference": -0.1, "mean_absolute_difference_as_percent_of_the_mean_size": 6.9, "mean_absolute_difference_in_changes_between_members_as_percent_of_their_mean_size": 2.8}, "r²SCAN-D4 against ωB97M-V": {"on_each_member's_sign": {"agree": 2, "disagree": 0}, "on_each_pair's_order": {"agree": 1, "disagree": 0}, "mean_difference": -0.14, "mean_absolute_difference_as_percent_of_the_mean_size": 9.6, "mean_absolute_difference_in_changes_between_members_as_percent_of_their_mean_size": 2.8}, "B2GP-PLYP-D3(BJ) against ωB97M-V": {"on_each_member's_sign": {"agree": 2, "disagree": 0}, "on_each_pair's_order": {"agree": 1, "disagree": 0}, "mean_difference": 0.505, "mean_absolute_difference_as_percent_of_the_mean_size": 34.7, "mean_absolute_difference_in_changes_between_members_as_percent_of_their_mean_size": 4.2}}}, {"quantity": "the peak of the total cross section for ionisation by electrons, in Å²", "methods_and_checks": ["The binary-encounter-Bethe (BEB) model, on PySCF's Hartree–Fock orbitals with its threshold moved to DFT's ionisation energy, or on G₀W₀'s levels from ωB97X-D3(BJ). Both have core potentials beyond Ne. On 1 measured peak cross section of a transition metal's compound, BEB on Hartree–Fock's levels is off by 0.30 Å² (2.0%), but that is too few to judge."], "members": [{"member": "NiH2", "note": "The methods disagree on the spin of NiH2: the singlet is lower in B2GP-PLYP-D3(BJ), by up to 0.54 eV. The relaxed NiH2 is taken as the triplet in every method.", "BEB on Hartree–Fock's levels": 4.13, "BEB on G₀W₀'s levels": 4.45}, {"member": "NiH(iPr-amd)", "BEB on Hartree–Fock's levels": 26.7, "BEB on G₀W₀'s levels": 29.7}], "agreement": {"BEB on G₀W₀'s levels against BEB on Hartree–Fock's levels": {"on_each_member's_sign": {"agree": 2, "disagree": 0}, "on_each_pair's_order": {"agree": 1, "disagree": 0}, "mean_difference": 1.66, "mean_absolute_difference_as_percent_of_the_mean_size": 10.8, "mean_absolute_difference_in_changes_between_members_as_percent_of_their_mean_size": 11.9}}}, {"quantity": "the mean static electronic polarisability, in Å³", "methods_and_checks": ["ωB97M-V without its VV10 term, in PySCF, with all electrons in x2c-TZVPPall and diffuse functions. The polarisability is the electronic part alone, from the dipole in small static fields. The check that follows covers only the members that are marked as within it. On 16 measured polarisabilities (of hydrides, halides, three metallocenes and OsO4), ωB97M-V is off by a mean of 0.31 Å³ (3.6%), which passes the limit of 6% that was set beforehand, as do its trends."], "members": [{"member": "NiH2", "note": "The methods disagree on the spin of NiH2: the singlet is lower in B2GP-PLYP-D3(BJ), by up to 0.54 eV. The relaxed NiH2 is taken as the triplet in every method.", "ωB97M-V": 4.92}, {"member": "NiH(iPr-amd)", "ωB97M-V": 21.7}]}]}